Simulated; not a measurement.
{"formula": "Ca2NiAgN", "space_group": "P4/mmm", "property": "Bader charges", "method": {"name": "r²SCAN, with Bader's analysis of the density", "program": "our DFT code", "known_error": "In our tests on over 100 crystals, our DFT code's and VASP's mean charges of an element differed by 0.01 e in the median, and by about 0.3 e at most, in perchlorates, where our DFT code's match a calculation with all the electrons."}, "notes": ["A Bader charge is not an oxidation state: in a salt it's usually smaller, and in an alloy it also counts how the atoms share the space.", "Our own script averages the atoms' charges, and gives any maximum of the density on a bond between two like atoms of a non-metal or metalloid to those atoms.", "Electrons between the atoms, as in an electride, count as an atom's unless the density has a maximum there."], "caution": "The crystal's structure or ground state is in some doubt; see the notes after the results.", "structure": {"cell": {"a": 5.013, "c": 3.608}, "sites": [["Ca", "2e", 0, 0.5, 0.5], ["Ni", "1a", 0, 0, 0], ["Ag", "1c", 0.5, 0.5, 0], ["N", "1b", 0, 0, 0.5]], "relaxed_in": "r²SCAN", "starting_structure": "a calculated one from the Alexandria database"}, "values": {"mean_charges_e": {"Ca": 1.37, "Ni": -0.03, "Ag": -1.15, "N": -1.56}, "mean_basin_volumes_Å3": {"Ca": 13.5, "Ni": 18.4, "Ag": 31.3, "N": 14.1}}, "ground_state": {"method": "r²SCAN", "program": "our DFT code", "energy_above_hull_meV_per_atom": 35, "magnetic_order": "antiferromagnetic"}, "notes_on_the_results": {"notes": ["The remaining notes are on the crystal's structure and ground state.", "DFT often gives a metal weak moments that the real one lacks, so this one's may not be real."]}, "run_times": {"this_property": ["Our DFT code, r²SCAN single point with Bader charges (10 atoms, 450 k-points, spin-polarised): 46 s on 4 vCPUs (AMD EPYC)."]}}